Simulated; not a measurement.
{"formula": "YGa2", "space_group": "P6/mmm", "property": "surface energy and work function", "of": {"face": "(1 0 -1 0)", "termination": "half a plane of Y, with Ga at 1.20 Å beneath it as cut"}, "method": {"name": "r²SCAN on a slab", "program": "dft", "known_error": "In our r²SCAN tests, work functions were 0.2 eV too low on average and up to 0.7 (37 faces of 16 crystals), and five elements' mean surface energies within 21% of measurement; compounds' are untested."}, "notes": ["The surface stress is rough: in our test on one face of a metal, it went from 0.8 to 1.9 N/m with the mesh and the thickness.", "The cut leaves half of one plane on each side, and a face that ends in a whole plane can have very different values.", "The cut breaks 34.7 Y–Ga (3.18 Å) and 5.8 Ga–Ga (2.41 Å) bonds per nm², for the two new faces together.", "The slab is bare and stoichiometric. A learned potential (PET-OMat) chose its cut and starting positions, from which r²SCAN relaxed it. A reconstruction may have been missed, and no other thickness was tried."], "caution": "The crystal's structure or ground state is in some doubt; see the notes after the results.", "structure": {"cell": {"a": 4.176, "c": 4.135}, "sites": [["Y", "1a", 0, 0, 0], ["Ga", "2d", "1/3", "2/3", 0.5]], "relaxed_in": "r²SCAN", "starting_structure": "a measured one from the Crystallography Open Database", "slab": {"atoms": 24, "thickness_A": 14.5, "surface_cell": {"a": 4.18, "b": 8.27, "gamma": 90.0}}}, "values": {"surface_energy_J_per_m2": 1.5, "work_function_eV": 3.08, "tensile_surface_stress_averaged_over_directions_N_per_m": 0.6, "outer_atoms_move_out_from_slab_middle_A": {"Y": -0.19}}, "ground_state": {"method": "r²SCAN", "program": "dft", "energy_above_hull_meV_per_atom": 0, "magnetic_order": "none"}, "notes_on_the_results": {"notes": ["Another cut of this face gives 1.62 J/m².", "The remaining notes are on the crystal's structure and ground state.", "Learned potentials relaxed some other structures of this formula and put them higher, and DFT didn't calculate them, so one may still be lower."]}, "run_times": {"this_property": ["The learned potential PET-OMat, first guess at the structure, which DFT may not use (3 atoms): 7 s on 4 vCPUs (Intel Xeon).", "The learned potential PET-OMat, screening and relaxations of candidate slabs, 3 runs (at most 112 atoms): from 40 s (1 face) to 2.2 min (12 faces) on 16 vCPUs, summing to 3.7 min.", "r²SCAN relaxation in a fixed cell (18 atoms, 81 k-points, cell with vacuum, 5 steps): 49 s on 4 vCPUs (AMD EPYC 9R45).", "r²SCAN single point, 2 runs: 23 s (3 atoms, 4,056 k-points) and 56 s (18 atoms, 169 k-points, cell with vacuum) on 4 vCPUs (AMD EPYC 9R45).", "r²SCAN relaxation in a fixed cell, 3 runs (cell with vacuum): from 8 s (12 atoms, 81 k-points, 4 steps) to 20 s (24 atoms, 45 k-points, 5 steps) on 16 vCPUs (AMD EPYC), summing to 37 s.", "r²SCAN single point, 4 runs: from 10 s (3 atoms, 2,704 k-points) to 72 s (6 atoms, 1,638 k-points) on 4 vCPUs (Intel Xeon), summing to 2.5 min.", "r²SCAN single point, 2 runs (cell with vacuum): 9 s (12 atoms, 182 k-points) and 16 s (24 atoms, 91 k-points) on 16 vCPUs (AMD EPYC).", "Together these used 95 vCPU-minutes.", "These runs were for 4 cuts of its faces together."]}}